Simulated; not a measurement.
{"formula": "Ba2SrAu", "space_group": "Cmcm", "property": "electric field gradients and quadrupole couplings", "method": {"name": "r²SCAN", "program": "dft", "known_error": "These runs use the DFT code's usual PAW data, as the ground state did."}, "notes": ["The gradients are for atoms at rest. Vzz is the tensor's principal value of largest size. A coupling is the size of eQVzz/h, for the isotope's tabulated quadrupole moment Q (Stone, IAEA, INDC(NDS)-0833, 2021).", "Spin–orbit coupling is left out, which can move the gradients at and beside Au. In our tests it moved some heavy elements' by next to nothing, and Bi's in Bi₂Se₃ by over half.", "The gradients are those of the magnetic state, whose order, uneven filling of the orbitals or slight distortion can give a site a gradient or an asymmetry that the structure's symmetry forbids. Where it makes a site's atoms differ, the largest is given. An NQR line leaves out the hyperfine field of that order, which would split it.", "The remaining notes are on the crystal's structure and ground state.", "r²SCAN can give a metal moments that are too large, or that the real one lacks, and can choose the wrong order."], "caution": "Some of these results are doubtful; see the notes after them.", "structure": {"cell": {"a": 4.417, "b": 14.663, "c": 11.398}, "sites": [["Ba", "8f", 0, 0.1405, 0.0747], ["Sr", "4c", 0, 0.4054, 0.25], ["Au", "4c", 0, 0.7515, 0.25]], "relaxed_in": "r²SCAN", "starting_structure": "a calculated one from the Alexandria database"}, "values": {"sites": {"Ba": {"Vzz_1e21_V_per_m2": 2.84, "asymmetry": 0.41, "isotope": "137Ba", "quadrupole_coupling_size_MHz": 16.2, "highest_NQR_line_MHz": 8.32}, "Sr": {"Vzz_1e21_V_per_m2": 3.85, "asymmetry": 0.52, "isotope": "87Sr", "quadrupole_coupling_size_MHz": 28.4, "highest_NQR_line_MHz": 4.63}, "Au": {"Vzz_1e21_V_per_m2": -20.2, "asymmetry": 0.73, "Vzz_axis": "along c", "isotope": "197Au", "quadrupole_coupling_size_MHz": 268, "highest_NQR_line_MHz": 145}}}, "ground_state": {"method": "r²SCAN", "program": "dft", "energy_above_hull_meV_per_atom": null, "magnetic_order": "ferromagnetic", "kind_of_order_is_decided_in_this_method": false}, "notes_on_the_results": {"notes": ["The gradient at Au is less sure than the known error says. Those of linear gold(I) were 11 to 38% too small, and those of square-planar gold(III) up to 1.9 mm/s off, most of all where the measured one is near zero.", "At Ba and Sr, a coarser mesh of k-points may change the gradient by up to a quarter, or by 0.04 × 10²¹ V/m² where it is small.", "The remaining notes are on the crystal's structure and ground state.", "The magnetic order is undecided, since no order with opposed spins was tried.", "We don't give the energy above the hull, which is in doubt."]}, "run_times": {"this_property": ["r²SCAN single point with electric field gradients (8 atoms, 1,176 k-points, spin-polarised): 1.8 min on 16 vCPUs (Intel Xeon).", "r²SCAN single point with electric field gradients on a coarser k-mesh as a check (8 atoms, 576 k-points, spin-polarised): 2.6 min on 16 vCPUs (Intel Xeon).", "Together these used 71 vCPU-minutes."]}}